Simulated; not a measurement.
{"formula": "C15H14BrN", "space_group": "Cc", "property": "Bader charges", "method": {"name": "r²SCAN+rVV10, with Bader's analysis of the density", "program": "our DFT code", "known_error": "In our tests on over 100 crystals, our DFT code's and VASP's mean charges of an element differed by 0.01 e in the median, and by about 0.3 e at most, in perchlorates, where our DFT code's match a calculation with all the electrons."}, "notes": ["Sites are numbered by element in the order of the structure's list, and are given only where an element's atoms differ by 0.05 e or more.", "A Bader charge is not an oxidation state: in a salt it's usually smaller, and in an alloy it also counts how the atoms share the space.", "Our own script averages the atoms' charges, and gives any maximum of the density on a bond between two like atoms of a non-metal or metalloid to those atoms.", "The remaining notes are on the crystal's structure and ground state.", "In a crystal of molecules, the gap in r²SCAN+rVV10 was typically 35 to 45% narrower than by G₀W₀ in our tests."], "values": {"mean_charges_e": {"C": 0.05, "H": 0.05, "N": -1.29, "Br": -0.09}, "charges_of_unlike_sites_e": {"C1": -0.05, "C2": -0.01, "C3": 0.01, "C4": -0.04, "C5": -0.01, "C6": -0.04, "C7": -0.06, "C8": 0.01, "C9": -0.02, "C10": -0.02, "C11": -0.01, "C12": 0.38, "C13": -0.13, "C14": -0.01, "C15": 0.71, "H1": 0.03, "H2": 0.04, "H3": 0.04, "H4": 0.1, "H5": 0.07, "H6": 0.03, "H7": 0.03, "H8": 0.03, "H9": 0.05, "H10": 0.05, "H11": 0.09, "H12": 0.09, "H13": 0.01, "H14": 0.01}, "mean_basin_volumes_Å3": {"C": 10.3, "H": 6.6, "N": 16.8, "Br": 37.1}}, "structure": {"cell": {"a": 7.201, "b": 15.108, "c": 11.452, "beta": 97.48}, "sites": [["C", "4a", 0, 0.0094, 0], ["C", "4a", 0.0033, 0.0823, 0.5129], ["C", "4a", 0.0432, 0.4497, 0.9098], ["C", "4a", 0.0508, 0.3616, 0.876], ["C", "4a", 0.0751, 0.141, 0.4235], ["C", "4a", 0.3606, 0.4723, 0.677], ["C", "4a", 0.3661, 0.4368, 0.1936], ["C", "4a", 0.3846, 0.0144, 0.215], ["C", "4a", 0.3928, 0.1024, 0.1828], ["C", "4a", 0.4248, 0.3357, 0.5643], ["C", "4a", 0.4288, 0.4342, 0.5803], ["C", "4a", 0.4378, 0.3809, 0.1129], ["C", "4a", 0.461, 0.0104, 0.828], ["C", "4a", 0.4769, 0.1654, 0.2624], ["C", "4a", 0.4882, 0.2583, 0.2308], ["H", "4a", 0.053, 0.1953, 0.1081], ["H", "4a", 0.0479, 0.1976, 0.8022], ["H", "4a", 0.0539, 0.0376, 0.9238], ["H", "4a", 0.1021, 0.4706, 0.9973], ["H", "4a", 0.1166, 0.3134, 0.9387], ["H", "4a", 0.1324, 0.1023, 0.3564], ["H", "4a", 0.1828, 0.1863, 0.4639], ["H", "4a", 0.3069, 0.3065, 0.6017], ["H", "4a", 0.3006, 0.4307, 0.7395], ["H", "4a", 0.3073, 0.4078, 0.2672], ["H", "4a", 0.3192, 0.0343, 0.6534], ["H", "4a", 0.3354, 0.1231, 0.0951], ["H", "4a", 0.4115, 0.3177, 0.4713], ["H", "4a", 0.4614, 0.318, 0.8796], ["N", "4a", 0.4358, 0.2888, 0.1273], ["Br", "4a", 0.4578, 0.1321, 0.87]], "relaxed_in": "r²SCAN+rVV10", "starting_structure": "a measured one from the Crystallography Open Database"}, "ground_state": {"method": "r²SCAN+rVV10", "program": "our DFT code", "energy_above_hull_meV_per_atom": 206, "magnetic_order": "none"}, "notes_on_the_results": {"notes": ["The basins leave out 3% of the cell, where the density is under 0.001 electrons per bohr³.", "The remaining notes are on the crystal's structure and ground state.", "Its volume ends 8% smaller than in the measured structure from which it began. The calculation leaves out thermal and zero-point expansion."]}, "run_times": {"this_property": ["Our DFT code, r²SCAN+rVV10 single point with Bader charges (62 atoms, 75 k-points): 36 s on 16 vCPUs (AMD EPYC)."]}}